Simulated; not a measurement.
{"formula": "Dy2Co(SO4)2(TeO3)2", "space_group": "P-1", "property": "surface energy and band edges", "of": {"face": "(0 0 1)", "termination": "half a plane of Co, with O at 0.50 Å beneath it as cut"}, "method": {"name": "r²SCAN+U (U = 2.3 eV on Co) on a slab", "program": "our DFT code", "known_error": "Magnets with a gap are untested, and on ten faces of other crystals ionisation energies were on average 0.8 eV too low in r²SCAN and 0.4 eV off in HSE06, and up to 1.7 and 1.1 too low. No slab in those tests had a U."}, "notes": ["The slab was started in the crystal's magnetic order, and no other was tried at the face.", "The band edges are the crystal's own, and leave out the face's states in the gap.", "The moments are sizes, for each element's outermost atoms, however deep those lie. Each is within a sphere whose radius is about 0.4 of its atom's shortest bond, so a change in that bond at the face changes the value by that alone.", "The cut leaves half of one plane on each side, and a face that ends in a whole plane can have very different values.", "The cut breaks 7.3 Co–O (2.06 to 2.11 Å) bonds per nm², for the two new faces together.", "The band edges leave out the 4f levels of Dy, which may really lie in the gap and set the ionisation energy or the affinity.", "The slab is bare and stoichiometric. A learned potential (PET-OMat) chose its cut and starting positions, from which r²SCAN+U relaxed it, with its middle held. A reconstruction may have been missed.", "The values leave out spin–orbit coupling.", "The remaining notes are on the crystal's structure and ground state.", "Dy is calculated as trivalent, with its 4f electrons held in the core, so their moment and levels are left out. Its PAW file is pslibrary's, regenerated with an added f projector that was set by agreement with VASP.", "VASP's runs for spin–orbit coupling didn't start from the ground state's filling of the orbitals, and with a U they may have ended in others.", "In our tests on oxides, the gap in r²SCAN with a U missed measured ones by 0.5 eV on average, and was about as often too wide as too narrow.", "The ground state's values with spin–orbit coupling are our DFT code's without it, plus the changes that VASP finds in r²SCAN+U, since our DFT code can't add it with our PAW files that hold 4f electrons in the core.", "r²SCAN+U can choose the wrong magnetic order, or give one to a crystal that really has none."], "caution": "Some of these results are doubtful; see the notes after them.", "values": {"surface_energy_J_per_m2": 0.64, "ionisation_energy_eV": 6.03, "electron_affinity_eV": 2.37, "gap_at_face_eV": 2.69, "empty_surface_states_below_conduction_bottom_eV": 0.97, "tensile_surface_stress_averaged_over_directions_N_per_m": -0.1, "outer_atoms_move_out_from_slab_middle_A": {"Co": -0.6}, "moment_within_spheres_of_topmost_atoms_μB": {"Co": 2.4}, "their_moment_within_spheres_in_the_crystal_μB": {"Co": 2.61}}, "structure": {"cell": {"a": 5.258, "b": 7.797, "c": 8.08, "alpha": 64.59, "beta": 72.83, "gamma": 85.89}, "sites": [["Dy", "2i", 0.0795, 0.2512, 0.5183], ["Co", "1a", 0, 0, 0], ["Te", "2i", 0.4845, 0.7262, 0.1619], ["S", "2i", 0.2338, 0.7546, 0.7485], ["O", "2i", 0.0941, 0.5936, 0.7549], ["O", "2i", 0.1305, 0.7746, 0.929], ["O", "2i", 0.1787, 0.9251, 0.5858], ["O", "2i", 0.2494, 0.5603, 0.3967], ["O", "2i", 0.2521, 0.9221, 0.1699], ["O", "2i", 0.2759, 0.1945, 0.7484], ["O", "2i", 0.4777, 0.2703, 0.2874]], "relaxed_in": "r²SCAN+U (U = 2.3 eV on Co)", "starting_structure": "a calculated one from the Materials Project", "slab": {"atoms": 126, "thickness_A": 20.9, "surface_cell": {"a": 7.8, "b": 10.51, "gamma": 94.1}}}, "ground_state": {"method": "r²SCAN+U", "program": "our DFT code", "energy_above_hull_meV_per_atom": 0, "magnetic_order_without_4f_moments": "ferromagnetic", "kind_of_order_is_decided_in_this_method": false}, "notes_on_the_results": {"notes": ["A calculation of the band edges in HSE06 failed.", "In the slab's middle, the orbitals that have a U started from the crystal's own filling. Near its faces they went on from a thinner slab's, which had started from that too. The free atoms were slightly shaken. Some or all of the outer Co ions ended in another filling than the crystal's. The outer ions' other fillings weren't searched, and one may lie lower.", "Another cut of this face gives 0.83 J/m².", "The remaining notes are on the crystal's structure and ground state.", "The magnetic order is undecided, since the lowest states are too close to rank with confidence."]}, "run_times": {"this_property": ["The learned potential PET-OMat, first guess at the structure, which DFT may not use (21 atoms): 10 s on 4 vCPUs (AMD EPYC).", "The learned potential PET-OMat, screening and relaxations of candidate slabs, 3 runs (at most 96 atoms): from 2.5 min (1 face) to 11 min (14 faces) on 16 vCPUs (AMD EPYC), summing to 18 min.", "Our DFT code, r²SCAN+U relaxation in a fixed cell, 11 runs (spin-polarised): from 60 s (21 atoms, 48 k-points, 7 steps) to 11 min (126 atoms, 6 k-points, cell with vacuum, 8 steps) on 16 vCPUs (Intel Xeon), summing to 40 min.", "Our DFT code, r²SCAN+U single point, 14 runs (spin-polarised): from 10 s (21 atoms, 48 k-points) to 4.0 min (126 atoms, 6 k-points, cell with vacuum) on 16 vCPUs, summing to 16 min.", "Our DFT code, r²SCAN+U single point with band energies, 5 runs (spin-polarised): from 10 s (21 atoms, 24 k-points, bands at 1 k-point) to 11 min (126 atoms, 6 k-points, bands at 17 k-points, cell with vacuum) on 16 vCPUs (Intel Xeon), summing to 19 min.", "Our DFT code, HSE06 single point with band energies (21 atoms, 24 k-points, bands at 5 k-points, spin-polarised): 11 min on 16 vCPUs (Intel Xeon).", "Our DFT code, HSE06 single point, 2 runs (42 atoms, 6 k-points, spin-polarised, cell with vacuum): 64 to 67 min each on 16 vCPUs (Intel Xeon).", "Our DFT code, HSE06 single point, unfinished (84 atoms, 4 k-points, spin-polarised, cell with vacuum): 5.0 h on 32 vCPUs (Intel Xeon).", "Together these used 223 vCPU-hours.", "These runs were for 4 cuts of its faces together."]}}